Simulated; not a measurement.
{"material": "amorphous SiO₂/largely crystalline HfO₂ with an oxide layer of 75% Sn and 25% La", "family": "dipole layers between amorphous silica and largely crystalline hafnia", "design": {"dopant": "Sn", "codopant": "La", "share": 25}, "added_cations_1e14_per_cm2": {"La": 1.81, "Sn": 5.44}, "method": "Learned potentials made this structure. NEP89 quenched the two films, and PET-MAD relaxed them, and then, with every mass set to 25 u, melted the middle of the stack at 5000 K, held it at 3200 K for 4.5 ps, cooled it to 1400 K in 9 ps and then to 100 K, and relaxed it. r²SCAN at 500 eV (PAW, Γ point, dipole correction) then relaxed it for up to 12 steps, towards 0.12 eV/Å. Atoms tagged 0 stayed where the potentials put them, and those tagged 2 moved as one body. The undoped stacks' and crystalline oxides' values were calculated beforehand in the DFT code, with the same PAW files. A threshold shift is the vacuum step of a blank, which is the same stack with a layer of HfO₂, less this stack's.", "check_against_measurements": "This method missed its check: for six elements, differences between mean shifts were 0.32 V off, where 0.25 was allowed and predicting no change gives 0.44. That supports a large change's direction, and not its size. The other quantities are unchecked. No measured shift was compared for Sn.", "limits": "There is no silicon channel, gate metal or fixed charge, and the layer was put at the interface by hand. The potentials have no explicit long-range electrostatics. PET-MAD's energies favour large dipoles more than r²SCAN's do, so it probably exaggerates differences between layers. The slab's free faces can set its gap. The melt's height is fixed by an assumed volume for each oxide, which the added thickness mostly repeats.", "note": "This is one small glass. Its step scatters from glass to glass by 0.6 to 1.2 V, depending on the layer, so only the mean of many is a prediction. A state's shares are as the DFT code divides it among the atoms, and another division would give other shares.", "zero_of_the_shifts": "The blank only adds HfO₂ to HfO₂, which should shift nothing, yet its vacuum step lies 0.26 ± 0.05 V from that of the stack with no layer, for an unknown cause. So the zero of these shifts is unsure by about that much, and those from the blank were mostly more negative than the measured ones. This layer's mean shift is negative from the blank and positive from the stack with no layer, so the calculation doesn't show which way it moves a threshold.", "threshold_shift_of_all_cells_V": {"mean": -0.218, "standard_error": 0.074, "cells": 124, "mean_from_the_stack_with_no_layer": 0.048}, "r2SCAN": {"vacuum_step_hafnia_less_silica_eV": -2.764, "slab_gap_eV": 2.324, "highest_filled_state_shares": {"Si": 0.03, "O": 0.96, "Hf": 0.0, "Sn": 0.01, "La": 0.0}, "lowest_empty_state_shares": {"Si": 0.02, "O": 0.61, "Hf": 0.05, "Sn": 0.3, "La": 0.02}, "threshold_shift_V": 0.742, "largest_force_left_eV_per_angstrom": 0.093, "dopants": {"La": {"effective_coordination_number": 6.24, "oxygen_bond_angstrom": 2.477, "share_of_its_oxygens_on_Si": 0.21, "share_of_its_oxygens_on_Hf": 0.79}, "Sn": {"effective_coordination_number": 4.46, "oxygen_bond_angstrom": 1.981, "share_of_its_oxygens_on_Si": 0.58, "share_of_its_oxygens_on_Hf": 0.33}}, "Si_O_Si_bridges": 40, "oxygens_on_one_Si": 16, "O_O_bonds": 0}, "structure_from_the_learned_potentials": {"cell_angstrom": [10.5, 10.5, 30.0], "elements": "Si O Si O Si O Si Si O O O Si O Si O O O Si O O O O Si O Si O O O O Si O O O O O O Si Si Si Si Si O O O O O Si O O O O O O O O O Si O O O Si Si O O O Si O Si O O Si Si O O Hf Hf O O Hf O Hf O O O O Hf Hf O Hf O Hf O O Hf O O O O O Hf O Hf O O O O Hf O O O O Hf O O Hf O O Hf Hf O O Hf O Hf Hf O Hf O O O Hf O O O Hf O O O O O O Hf Hf O O Sn Sn Sn O O Sn O O O O O O O La Sn O Sn O O O La O", "tags": "01010000111111011111110110011001001011101000011110000010000101001101001012122112212112211222111221112121111122121111221112221212122122122212122211111111111111111111111", "positions_angstrom": [[3.743, 9.258, 7.565], [2.262, 1.466, 12.564], [0.996, 9.025, 6.724], [4.326, 1.217, 10.922], [5.669, 6.847, 7.731], [3.729, 0.395, 7.778], [1.188, 6.043, 6.404], [9.689, 3.949, 6.173], [5.199, 8.246, 13.647], [0.456, 8.612, 13.391], [5.023, 4.39, 17.117], [8.718, 1.257, 9.629], [1.324, 8.075, 10.8], [0.286, 4.81, 11.934], [6.398, 7.084, 9.156], [6.337, 9.708, 11.707], [9.866, 10.086, 15.112], [3.878, 7.38, 14.049], [0.291, 4.704, 10.283], [8.705, 10.471, 10.647], [2.67, 7.419, 12.986], [0.77, 8.674, 16.871], [3.985, 4.706, 6.526], [5.712, 0.417, 13.981], [0.574, 10.203, 16.231], [5.349, 4.508, 5.6], [6.988, 3.467, 7.433], [9.032, 2.567, 10.458], [3.742, 9.83, 12.402], [10.188, 5.199, 8.838], [9.614, 4.097, 7.8], [8.432, 9.303, 13.087], [8.946, 6.193, 9.123], [3.477, 3.138, 6.764], [0.199, 6.389, 12.302], [4.702, 2.614, 8.846], [4.841, 2.685, 10.436], [7.917, 9.376, 11.526], [3.027, 0.495, 11.521], [4.295, 1.884, 7.461], [6.158, 2.004, 14.118], [2.595, 9.152, 6.416], [4.532, 5.652, 7.776], [8.241, 4.316, 5.467], [0.747, 9.041, 8.334], [1.626, 4.398, 12.75], [1.206, 7.617, 12.343], [8.151, 7.951, 10.858], [7.363, 5.455, 11.115], [8.18, 1.117, 6.429], [0.695, 7.567, 6.057], [9.844, 1.242, 8.439], [0.072, 10.287, 6.235], [0.232, 5.026, 5.586], [2.015, 10.474, 10.369], [2.716, 5.594, 6.0], [6.854, 4.629, 6.282], [5.634, 1.477, 6.649], [7.288, 1.22, 8.84], [3.876, 3.749, 11.196], [9.772, 1.103, 6.787], [5.273, 9.706, 12.914], [5.046, 8.304, 7.228], [3.22, 8.6, 8.958], [4.208, 5.775, 14.123], [7.687, 6.612, 10.067], [6.85, 6.189, 6.792], [1.786, 9.047, 9.608], [0.929, 5.877, 8.015], [10.278, 2.436, 5.989], [9.54, 8.794, 14.126], [7.044, 1.832, 7.344], [4.182, 9.995, 18.945], [3.013, 3.11, 22.52], [5.243, 1.35, 19.136], [1.765, 6.602, 24.106], [5.868, 4.856, 24.53], [9.161, 7.007, 18.578], [2.805, 10.015, 20.454], [0.618, 4.853, 24.533], [1.765, 3.104, 24.106], [10.298, 0.822, 17.116], [8.263, 3.103, 22.52], [6.662, 10.389, 18.69], [8.739, 4.831, 17.033], [9.676, 8.352, 23.002], [7.015, 3.104, 24.107], [4.137, 8.289, 20.85], [2.657, 3.058, 20.465], [0.62, 8.353, 24.527], [4.427, 8.356, 23.002], [5.542, 10.106, 22.717], [4.214, 5.17, 20.802], [5.406, 4.801, 19.215], [1.674, 2.556, 18.278], [0.62, 1.354, 24.529], [8.262, 6.607, 22.52], [9.372, 1.282, 20.875], [3.914, 7.104, 18.518], [5.583, 8.446, 18.827], [3.061, 4.858, 24.478], [8.046, 6.554, 20.335], [0.291, 6.601, 22.717], [2.192, 5.521, 16.623], [6.871, 8.394, 20.373], [1.375, 10.036, 18.973], [7.899, 10.209, 20.458], [9.36, 8.284, 20.886], [0.293, 3.104, 22.716], [3.011, 10.104, 22.518], [9.226, 10.042, 18.931], [9.678, 4.852, 23.003], [1.726, 4.793, 20.229], [6.834, 1.488, 20.576], [0.131, 1.218, 19.159], [6.338, 2.877, 10.816], [8.312, 1.358, 24.478], [1.764, 10.103, 24.103], [0.101, 8.44, 19.288], [1.565, 1.395, 20.64], [4.108, 1.229, 20.867], [9.678, 1.355, 23.002], [5.869, 1.354, 24.532], [7.013, 6.605, 24.105], [8.114, 3.124, 20.369], [3.062, 8.354, 24.477], [2.763, 6.69, 20.399], [3.061, 1.356, 24.471], [1.362, 6.906, 18.737], [8.309, 4.856, 24.475], [4.427, 4.856, 23.003], [9.36, 4.94, 20.716], [8.312, 8.355, 24.478], [8.261, 10.106, 22.521], [7.919, 6.819, 16.69], [5.541, 3.105, 22.718], [3.012, 6.605, 22.52], [5.87, 8.357, 24.529], [9.465, 2.865, 18.895], [0.289, 10.103, 22.716], [2.018, 0.261, 15.816], [4.429, 1.354, 23.001], [7.015, 10.105, 24.107], [5.541, 6.606, 22.715], [6.832, 2.109, 15.695], [2.421, 7.439, 17.077], [7.902, 3.616, 11.678], [3.107, 3.189, 12.911], [4.587, 1.451, 17.189], [3.503, 7.942, 15.543], [7.013, 3.891, 16.598], [6.746, 3.165, 18.564], [6.74, 5.642, 15.677], [6.739, 8.461, 17.067], [9.528, 4.132, 12.65], [8.93, 7.75, 15.226], [4.844, 2.999, 14.068], [1.555, 8.319, 20.785], [0.213, 4.77, 18.315], [3.769, 4.726, 15.671], [6.576, 6.434, 18.688], [2.758, 1.823, 16.729], [7.384, 2.46, 13.244], [4.19, 3.137, 19.238], [2.591, 3.175, 15.257], [7.85, 0.013, 16.703], [6.869, 4.777, 20.598]]}, "structure_after_r2SCAN": {"cell_angstrom": [10.5, 10.5, 30.0], "elements": "Si O Si O Si O Si Si O O O Si O Si O O O Si O O O O Si O Si O O O O Si O O O O O O Si Si Si Si Si O O O O O Si O O O O O O O O O Si O O O Si Si O O O Si O Si O O Si Si O O Hf Hf O O Hf O Hf O O O O Hf Hf O Hf O Hf O O Hf O O O O O Hf O Hf O O O O Hf O O O O Hf O O Hf O O Hf Hf O O Hf O Hf Hf O Hf O O O Hf O O O Hf O O O O O O Hf Hf O O Sn Sn Sn O O Sn O O O O O O O La Sn O Sn O O O La O", "tags": "01010000111111011111110110011001001011101000011110000010000101001101001012122112212112211222111221112121111122121111221112221212122122122212122211111111111111111111111", "positions_angstrom": [[3.743, 9.258, 7.565], [2.014, 1.543, 12.458], [0.996, 9.025, 6.724], [4.028, 1.18, 10.766], [5.669, 6.847, 7.731], [3.729, 0.395, 7.778], [1.188, 6.043, 6.404], [9.689, 3.949, 6.173], [5.092, 8.324, 13.586], [0.216, 8.689, 13.202], [4.639, 4.659, 16.882], [8.709, 1.102, 9.611], [1.247, 7.88, 10.69], [0.185, 4.827, 11.911], [6.398, 7.084, 9.156], [6.138, 9.666, 11.523], [9.622, 10.238, 14.864], [3.732, 7.511, 13.96], [0.244, 4.668, 10.276], [8.6, 10.168, 10.406], [2.481, 7.569, 12.957], [0.468, 8.872, 16.645], [3.985, 4.706, 6.526], [5.774, 0.469, 13.845], [0.29, 10.394, 15.996], [5.349, 4.508, 5.6], [6.988, 3.467, 7.433], [9.005, 2.267, 10.648], [3.617, 9.984, 12.506], [10.188, 5.199, 8.838], [9.614, 4.097, 7.8], [8.179, 9.412, 12.957], [8.946, 6.193, 9.123], [3.477, 3.138, 6.764], [0.027, 6.389, 12.328], [4.702, 2.614, 8.846], [4.785, 2.574, 10.433], [7.716, 9.252, 11.393], [2.807, 0.497, 11.521], [4.295, 1.884, 7.461], [5.972, 2.103, 14.043], [2.595, 9.152, 6.416], [4.532, 5.652, 7.776], [8.241, 4.316, 5.467], [0.747, 9.041, 8.334], [1.588, 4.526, 12.677], [1.028, 7.625, 12.265], [7.965, 7.712, 11.049], [7.231, 5.169, 10.863], [8.18, 1.117, 6.429], [0.695, 7.567, 6.057], [9.844, 1.242, 8.439], [0.072, 10.287, 6.235], [0.232, 5.026, 5.586], [1.807, 10.32, 10.465], [2.716, 5.594, 6.0], [6.854, 4.629, 6.282], [5.634, 1.477, 6.649], [7.288, 1.22, 8.84], [3.904, 3.755, 11.123], [9.772, 1.103, 6.787], [5.185, 9.771, 12.823], [5.046, 8.304, 7.228], [3.22, 8.6, 8.958], [4.029, 5.9, 14.024], [7.634, 6.482, 10.039], [6.85, 6.189, 6.792], [1.754, 8.947, 9.598], [0.929, 5.877, 8.015], [10.278, 2.436, 5.989], [9.313, 8.897, 13.949], [7.044, 1.832, 7.344], [3.809, 10.183, 18.694], [2.57, 3.332, 22.27], [4.872, 1.567, 18.89], [1.321, 6.824, 23.857], [5.425, 5.078, 24.28], [8.806, 7.22, 18.34], [2.419, 10.228, 20.205], [0.175, 5.074, 24.283], [1.322, 3.326, 23.857], [10.014, 1.026, 16.859], [7.82, 3.325, 22.271], [6.298, 10.603, 18.41], [8.3, 5.014, 16.94], [9.233, 8.574, 22.752], [6.572, 3.326, 23.857], [3.708, 8.509, 20.623], [2.258, 3.275, 20.206], [0.177, 8.574, 24.277], [3.984, 8.578, 22.752], [5.099, 10.328, 22.467], [3.794, 5.384, 20.575], [4.985, 5.057, 18.97], [1.31, 2.774, 18.067], [0.177, 1.576, 24.28], [7.819, 6.829, 22.27], [8.965, 1.479, 20.626], [3.568, 7.241, 18.318], [5.235, 8.662, 18.525], [2.618, 5.079, 24.229], [7.645, 6.772, 20.077], [-0.153, 6.822, 22.467], [1.72, 5.777, 16.362], [6.464, 8.614, 20.099], [1.003, 10.253, 18.739], [7.512, 10.429, 20.187], [8.943, 8.513, 20.637], [-0.15, 3.326, 22.466], [2.568, 10.325, 22.269], [8.861, 10.251, 18.666], [9.234, 5.074, 22.754], [1.317, 5.006, 19.991], [6.439, 1.698, 20.334], [-0.25, 1.437, 18.921], [6.216, 2.467, 11.094], [7.869, 1.58, 24.228], [1.32, 10.324, 23.854], [-0.276, 8.654, 19.058], [1.151, 1.623, 20.414], [3.698, 1.442, 20.607], [9.234, 1.577, 22.753], [5.426, 1.576, 24.282], [6.57, 6.827, 23.856], [7.695, 3.355, 20.107], [2.619, 8.576, 24.227], [2.357, 6.904, 20.175], [2.618, 1.578, 24.222], [1.005, 7.131, 18.516], [7.866, 5.077, 24.225], [3.984, 5.077, 22.753], [8.942, 5.163, 20.466], [7.869, 8.577, 24.229], [7.818, 10.328, 22.271], [7.559, 6.975, 16.471], [5.098, 3.327, 22.468], [2.569, 6.827, 22.27], [5.427, 8.579, 24.28], [9.085, 3.071, 18.67], [-0.155, 10.325, 22.467], [1.753, 0.412, 15.593], [3.986, 1.576, 22.751], [6.572, 10.326, 23.858], [5.098, 6.828, 22.466], [6.489, 2.194, 15.682], [2.09, 7.656, 16.884], [7.829, 3.466, 11.66], [2.971, 3.212, 12.739], [4.217, 1.676, 16.975], [3.346, 8.067, 15.464], [6.615, 4.063, 16.391], [6.339, 3.399, 18.354], [6.484, 5.776, 15.39], [6.388, 8.644, 16.793], [9.454, 4.092, 12.591], [8.688, 7.895, 15.084], [4.574, 2.92, 13.955], [1.139, 8.54, 20.563], [-0.18, 4.989, 18.075], [3.288, 4.937, 15.501], [6.221, 6.656, 18.424], [2.386, 1.992, 16.537], [7.252, 2.827, 13.461], [3.823, 3.364, 19.018], [2.259, 3.321, 15.076], [7.555, 0.134, 16.396], [6.447, 5.015, 20.355]]}, "run_times": ["melt and quench of 2 cells with the learned potential PET-MAD, 64 runs (167 atoms): 2,199 to 6,487 s each on 4 vCPUs (AMD EPYC, Intel Xeon).", "r²SCAN relaxation, 127 runs (167 atoms): 126 to 1,233 s each on 16 vCPUs (AMD EPYC, Intel Xeon).", "HSE06 single point, 4 runs (167 atoms): 661 to 1,401 s each on 16 vCPUs (AMD EPYC, Intel Xeon)."]}